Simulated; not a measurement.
{"formula": "Ba2VO(PO4)2", "space_group": "C2/c", "property": "refractive index and optical absorption", "method": {"name": "r²SCAN+U by independent particles, moved to HSE06's gap, without excitons, local fields, phonons or spin–orbit coupling", "program": "dft", "known_error": "We have no test on magnets, and in our tests on 54 other crystals with direct gaps over 1.2 eV, it missed the refractive index measured below the gap by 3% on average."}, "notes": ["In a magnet one shift for all transitions is crude, and those within an ion's own shell, which colour many such crystals, are missing.", "The onsets share the error of HSE06's gap. In our tests on seven magnetic oxides of Ti or V, HSE06's gap was 0.9 to 2.2 eV wider than the measured one.", "Coordinates of k are in the reciprocal axes of the conventional cell.", "The remaining notes are on the crystal's structure and ground state.", "A measured crystal that otherwise matches it is reported with a distortion to a lower symmetry, which the calculated one lacks.", "r²SCAN+U can choose the wrong magnetic order, or give one to a crystal that really has none.", "A U can give moments to a compound with one d electron that really has none, as it does the metal SrVO₃, and VO₂, whose ions really pair."], "caution": "The crystal's structure or ground state is in some doubt; see the notes after the results.", "structure": {"cell": {"a": 17.633, "b": 5.483, "c": 9.453, "beta": 110.28}, "sites": [["Ba", "8f", 0.1628, 0.0183, 0.3271], ["V", "4e", 0, 0.5655, 0.25], ["P", "8f", 0.1306, 0.4687, 0.5743], ["O", "4e", 0, 0.8626, 0.25], ["O", "8f", 0.0557, 0.4008, 0.4351], ["O", "8f", 0.1037, 0.4867, 0.7149], ["O", "8f", 0.1693, 0.2901, 0.0581], ["O", "8f", 0.1909, 0.2571, 0.6016]], "relaxed_in": "r²SCAN+U (U = 1 eV on V)", "starting_structure": "a measured one from the Crystallography Open Database"}, "values": {"refractive_index_at_long_wavelengths": 1.69, "electronic_permittivity": 2.86, "refractive_index_at_589_nm": 1.71, "refractive_index_at_589_nm_by_polarisation": {"at 6° from c": 1.69, "nearly perpendicular to the bc plane": 1.69, "along b": 1.75}, "birefringence_at_long_wavelengths": 0.063, "birefringence_at_589_nm": 0.065, "abbe_number": 52, "onset_of_direct_absorption_at_1_per_μm_eV": 3.98, "onset_above_band_gap_eV": 0.02, "onset_of_direct_absorption_at_10_per_μm_eV": 6.42, "direct_absorption_at_589_nm_per_μm": 0, "efficiency_of_an_ideal_solar_cell_0.5_μm_thick_by_direct_absorption_percent": 0.0}, "ground_state": {"method": "r²SCAN+U", "program": "dft", "energy_above_hull_meV_per_atom": 0, "magnetic_order": "ferromagnetic", "kind_of_order_is_decided_in_this_method": false}, "notes_on_the_results": {"notes": ["Every transition is moved up by 1.66 eV, which makes the least direct gap 3.98 eV, as in HSE06. That is also its band gap, to within 0.02 eV.", "The transition across r²SCAN+U's least direct gap, at the zone-boundary point k = (1, 0, 0), is weak: its Kane energy 2|p|²/m is 0.01 eV, as a mean over polarisations. That is summed over the 2 transitions within about 0.03 eV of the lowest. The first transition at that point whose mean Kane energy is 1 eV or more lies 2.87 eV higher.", "Some polarisation reaches 1 per μm at 3.98 eV, and each has done so by 5.42 eV. But they don't all reach it at once until 5.88 eV.", "Up to 11 eV, the mean ε₂, smoothed, has peaks of 0.35 at 5.9 eV, 1.7 at 7.7 eV, 2.1 at 9.0 eV and 2.6 at 10.5 eV.", "The remaining notes are on the crystal's structure and ground state.", "The crystal's relaxation began in space group C2 with 28 atoms in the primitive cell, and ended within 0.03 Å of the higher symmetry of space group C2/c.", "The magnetic order is undecided, since the lowest states are too close to rank with confidence."]}, "run_times": {"this_property": ["HSE06 single point with band energies (28 atoms, 16 k-points, bands at 1 k-point, spin-polarised): 53 s on 16 vCPUs (AMD EPYC).", "r²SCAN+U single point with independent-particle optics, 2 runs (28 atoms, 120 k-points, spin-polarised): 69 s (1 k-point for the optics, 71 empty bands) and 26 min (119 empty bands) on 16 vCPUs (AMD EPYC).", "Together these used 7.4 vCPU-hours."]}}